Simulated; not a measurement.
{"formula": "Gd2Cu2O2SeS", "space_group": "P4mm", "property": "refractive index and optical absorption", "method": {"name": "r²SCAN by independent particles, moved to HSE06's gap, without excitons, local fields, phonons or spin–orbit coupling", "program": "dft", "known_error": "We have no test on magnets, and in our tests on 54 other crystals with direct gaps over 1.2 eV, it missed the refractive index measured below the gap by 3% on average."}, "notes": ["In a magnet one shift for all transitions is crude, and those within an ion's own shell, which colour many such crystals, are missing. r²SCAN misplaces the f levels of Gd, so the transitions from or to them are unreliable.", "The onsets share the error of HSE06's gap. In our tests on 80 compounds of Cu or Ag, HSE06 missed the measured gap by 0.35 eV on average, and was usually too narrow.", "The remaining notes are on the crystal's structure and ground state.", "The gap in r²SCAN is typically 20 to 30% too narrow, by our tests.", "r²SCAN can choose the wrong magnetic order, or give one to a crystal that really has none."], "caution": "The crystal's structure or ground state is in some doubt; see the notes after the results.", "structure": {"cell": {"a": 3.876, "c": 8.567}, "sites": [["Gd", "1a", 0, 0, 0], ["Gd", "1b", 0.5, 0.5, 0.2728], ["Cu", "2c", 0.5, 0, 0.6579], ["O", "2c", 0.5, 0, 0.1363], ["Se", "1a", 0, 0, 0.4673], ["S", "1b", 0.5, 0.5, 0.8157]], "relaxed_in": "r²SCAN", "starting_structure": "a calculated one from the Open Quantum Materials Database"}, "values": {"refractive_index_at_long_wavelengths": 2.58, "electronic_permittivity": 6.66, "refractive_index_at_589_nm": 2.76, "refractive_index_at_589_nm_by_polarisation": {"across c": 2.8, "along c": 2.66}, "birefringence_at_long_wavelengths": 0.095, "birefringence_at_589_nm": 0.139, "abbe_number": null, "onset_of_direct_absorption_at_1_per_μm_eV": 2.66, "onset_above_band_gap_eV": 0.13, "onset_of_direct_absorption_at_10_per_μm_eV": 3.3, "direct_absorption_at_589_nm_per_μm": 0, "efficiency_of_an_ideal_solar_cell_0.5_μm_thick_by_direct_absorption_percent": 9.5}, "ground_state": {"method": "r²SCAN", "program": "dft", "energy_above_hull_meV_per_atom": 22, "magnetic_order": "ferrimagnetic", "kind_of_order_is_decided_in_this_method": false}, "notes_on_the_results": {"notes": ["Every transition is moved up by 0.71 eV, which makes the least direct gap 2.53 eV, as in HSE06. That is also its band gap.", "The transition across r²SCAN's least direct gap, at Γ, is allowed: its Kane energy 2|p|²/m is 1.59 eV, as a mean over polarisations (2.4 across c and 0.00 along c). That is summed over the 2 transitions within about 0.03 eV of the lowest. Another strong transition lies only 0.11 eV higher, and isn't counted.", "Some polarisation reaches 1 per μm at 2.62 eV, and at 3.15 eV all of them do, a spread of 0.52 eV. By axis, it is first reached at 2.62 eV across c and 3.15 eV along c.", "Up to 10 eV, the mean ε₂, smoothed by 0.1 eV, has peaks of 6.3 at 4.0 eV and 8.8 at 7.3 eV.", "The mean index rises by 0.2004 from 656 to 486 nm, for an Abbe number of 8.8, which doesn't count, since the crystal absorbs at or near those wavelengths.", "Sunlight (AM1.5G) offers 5.8 mA/cm² above the band gap of 2.53 eV, of which a film 500 nm thick on a mirror, with no reflection at its front, absorbs 4.6. With only the radiative loss of a perfect absorber with that gap, a film's efficiency would be 9.5%.", "The remaining notes are on the crystal's structure and ground state.", "The magnetic order is undecided, since the lowest states are too close to rank with confidence. Its opposed Gd moments are equal, as in an antiferromagnet, and it counts as ferrimagnetic only because no symmetry relates their sites."]}, "run_times": {"this_property": ["HSE06 single point with band energies (8 atoms, 64 k-points, bands at 2 k-points, spin-polarised): 26 s on 16 vCPUs (AMD EPYC).", "r²SCAN single point with independent-particle optics (8 atoms, 392 k-points, 196-point k-mesh for the optics, 105 bands, k·p interpolation between the k-points, spin-polarised): 1.9 min on 4 vCPUs (AMD EPYC).", "r²SCAN single point with independent-particle optics (8 atoms, 392 k-points, 1 k-point for the optics, 37 empty bands, spin-polarised): 1.8 min on 4 vCPUs (AMD EPYC).", "Together these used 22 vCPU-minutes."]}}